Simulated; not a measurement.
{"formula": "La3FeSn3", "space_group": "C2/m", "property": "magnetic moments under pressure", "method": {"name": "r²SCAN, from cells of slightly less and more volume with the shape and atoms relaxed, at 0 K", "program": "dft", "known_error": "In our tests of r²SCAN on three strongly magnetic metals, the net moment's fall with pressure was within 12% of the measured one in two of them, but three times too small in YFe₂, and in 29 crystals whose d ln m/d ln V was 1 or more, another meta-GGA found no magnetic order in half, and typically differed by a factor of two in the rest."}, "notes": ["The values leave out spin–orbit coupling.", "The remaining notes are on the crystal's structure and ground state.", "r²SCAN puts the magnetic metals Cr, Fe and Co too low in energy beside many of their compounds, so one that has been made can seem unstable, most of all where that element is among its competing phases.", "r²SCAN can give a metal moments that are too large, or that the real one lacks, and can choose the wrong order."], "values": {"log_moment_slope_with_log_volume": 0.12, "hydrostatic_bulk_modulus_GPa": 60.2}, "structure": {"cell": {"a": 11.874, "b": 4.734, "c": 15.471, "beta": 110.44}, "sites": [["La", "4i", 0.0235, 0, 0.3838], ["La", "4i", 0.0945, 0, 0.9179], ["La", "4i", 0.2465, 0, 0.2291], ["Fe", "4i", 0.2582, 0, 0.5926], ["Sn", "4i", 0.3526, 0, 0.4538], ["Sn", "4i", 0.375, 0, 0.9262], ["Sn", "4i", 0.4535, 0, 0.7567]], "relaxed_in": "r²SCAN", "starting_structure": "a guess, made by putting other elements into a known structure and scaling its cell"}, "ground_state": {"method": "r²SCAN", "program": "dft", "energy_above_hull_meV_per_atom": 105, "magnetic_order": "antiferromagnetic"}, "notes_on_the_results": {"notes": ["With 2% less and more volume (steps of 0.02 in ln V), and the shape and atoms relaxed, in the same magnetic order, the pressure changes by +1.26 and −1.15 GPa, which is a bulk modulus of 60.2 GPa. Each 1% of volume changes a by 0.39%, b by 0.27% and c by 0.36%, and the angles too.", "The integral of the spin density's size, which is 0.60 μB per atom, changes by −0.30% when squeezed and by +0.18% when stretched, so d ln m/d ln V is 0.12."]}, "run_times": {"this_property": ["r²SCAN relaxation in a fixed cell, 7 runs (14 atoms, 288 k-points, spin-polarised): from 3.1 min (1 step) to 9.6 min (4 steps) on 16 vCPUs (Intel Xeon), summing to 49 min."]}}